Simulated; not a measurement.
{"material": "amorphous Si₉₂P₈ oxide", "family": "silicate glasses and oxynitrides", "design": {"base": "Si", "second": "P", "second_percent": 8, "third": null, "third_percent": 0, "fourth": null, "fourth_percent": 0, "nitrogen": 0}, "nominal_atomic_percent": {"O": 67.11, "P": 2.63, "Si": 30.26}, "method": "One cell of this glass, which learned potentials quenched from the melt and DFT then relaxed. One cell's values scatter about the glass's. Springs kept the hot anions from pairing. So fast a quench leaves more disorder than a real glass has, and the composition may really crystallise or unmix. VASP then calculated the cells in r²SCAN+rVV10 at one k-point, without spin. A cell counts as relaxed if no force is over 0.15 eV/Å. A learned potential proposes how the ions follow a strain or a field, and directions in which it slides are pinned. That can leave one cell's modulus a fifth too high. The moduli are Voigt's averages, an upper bound. Neighbours are counted within 1.32 times the cation's usual distance to its three nearest anions, and their means are over the cations. The mean bond length averages each kind of bond's median. The formation energy is from the elements' crystals and molecules, whose runs had their own cutoff and k-meshes, with no correction. The electrons' responses are plain r²SCAN's. The spectrum is of independent electrons on a finer mesh, with the empty bands raised by HSE06's shift. Tauc's line is fitted where α is 30,000 to 200,000 per cm, and no gap is given where it ends well below the cells' lowest transitions. The index is at 633 nm, from ε∞ in a finite field, with that spectrum's dispersion.", "check_against_measurements": {"summary": "Against measurements on dense films and bulk glasses of oxides and oxynitrides, this method's mean error, and its root-mean-square error in a change, were: density 1% low and 5% (45 cases); Young's modulus 18% low and 21% (29 cases); index 1% high and 3% (34 cases); dielectric constant κ 3% low and 37% (76 cases); Tauc gap 13% low and 23% (31 cases, and 1 with no value). Over amorphous materials of all sorts, they were 1% high and 2% for 50 bond lengths, and 1% high and 13% for 53 coordination numbers. No formation energy or thermal conductivity was compared.", "properties": {"density": {"bar": "met", "least_change_taken_as_resolved": "12%"}, "Young's modulus": {"bar": "missed, with an error in a change of 21% (23% among films), against a bar of 11% and 64% for predicting no change", "least_change_taken_as_resolved": "26%"}, "refractive index": {"bar": "missed, with an error in a change of 4.1% among films, against a bar of 3.5% and 19% for predicting no change", "least_change_taken_as_resolved": "7%"}, "dielectric constant κ": {"bar": "missed, with an error in a change of 37% (45% among films), against a bar of 15% and 90% for predicting no change", "least_change_taken_as_resolved": "45%"}, "Tauc gap": {"bar": "missed, with an error in a change of 23%, against a bar of 9% and 39% for predicting no change", "least_change_taken_as_resolved": "26%"}, "mean bond length": {"bar": "missed, with an error in a change of 2.7% among films, against a bar of 2% and 22% for predicting no change", "least_change_taken_as_resolved": "4%"}, "mean coordination number": {"bar": "missed, with an error in a change of 13% (15% among films), against a bar of 10% and 69% for predicting no change", "least_change_taken_as_resolved": "17%"}}}, "atoms_in_the_cell": {"O": 67, "P": 2, "Si": 31}, "density_g_per_cm3": 2.33, "youngs_modulus_gpa": 68.581, "mean_coordination": 3.97, "mean_bond_length_angstrom": 1.615, "formation_energy_ev_per_atom": -2.911, "static_dielectric_constant": 4.122, "refractive_index": 1.486, "tauc_gap_ev": 6.773, "bulk_modulus_gpa": 43.079, "shear_modulus_gpa": 27.773, "electronic_dielectric_constant": 2.185, "hse06_gap_between_levels_at_gamma_ev": 6.531, "failures": [], "structure_from_the_learned_potential": {"cubic_cell_side_angstrom": 11.299, "positions_angstrom": {"O": [[5.702, 2.137, 1.796], [0.727, 4.953, 4.805], [7.42, 10.482, 6.622], [6.694, 6.177, 10.173], [3.758, 7.736, 3.66], [8.369, 6.042, 1.042], [6.476, 1.865, 9.586], [4.017, 4.176, 10.427], [11.109, 0.442, 0.586], [5.256, 0.071, 5.297], [10.571, 10.252, 2.661], [8.628, 8.302, 2.25], [5.968, 4.888, 0.848], [1.856, 3.45, 0.392], [11.203, 9.468, 10.58], [4.191, 6.69, 10.949], [0.723, 9.279, 6.899], [2.148, 10.774, 11.017], [9.459, 1.331, 2.476], [3.405, 1.643, 10.436], [3.49, 5.131, 1.573], [8.195, 6.506, 8.138], [10.265, 3.683, 3.394], [6.593, 8.967, 0.556], [10.92, 8.372, 4.635], [3.366, 8.641, 1.116], [7.386, 0.31, 0.133], [10.286, 7.208, 6.866], [6.112, 8.06, 8.607], [1.832, 3.271, 9.101], [6.26, 7.709, 3.054], [5.737, 8.864, 5.31], [8.989, 1.77, 10.175], [4.812, 10.987, 0.316], [10.602, 3.957, 9.665], [0.236, 0.471, 9.391], [2.407, 3.224, 2.977], [5.787, 4.012, 3.664], [3.845, 10.225, 3.228], [7.838, 3.409, 2.325], [4.95, 10.02, 7.574], [3.032, 1.15, 4.285], [6.732, 10.374, 2.414], [1.204, 0.519, 7.018], [0.721, 1.237, 2.881], [3.726, 8.845, 9.676], [1.632, 7.514, 10.709], [1.521, 8.924, 2.903], [0.903, 5.164, 2.188], [3.889, 7.525, 7.365], [0.676, 10.702, 4.722], [0.676, 4.842, 7.426], [2.986, 1.004, 1.646], [10.461, 7.219, 9.502], [8.107, 4.125, 10.601], [10.09, 6.23, 3.106], [9.839, 0.086, 7.341], [10.986, 2.432, 7.69], [9.016, 9.026, 8.2], [5.191, 6.37, 5.279], [2.971, 10.254, 5.737], [10.016, 3.288, 0.824], [5.61, 5.624, 7.738], [7.926, 11.116, 9.136], [10.658, 7.373, 0.802], [3.131, 5.148, 6.421], [1.449, 7.015, 6.051]], "P": [[7.579, 1.036, 10.041], [6.305, 3.226, 2.561]], "Si": [[7.345, 5.319, 0.041], [5.873, 10.19, 6.238], [2.786, 3.125, 10.387], [8.553, 10.499, 7.777], [6.292, 10.594, 0.816], [3.119, 8.865, 2.697], [10.797, 0.476, 2.158], [11.171, 0.849, 7.874], [2.156, 4.253, 1.773], [9.457, 6.981, 1.808], [11.165, 5.039, 3.428], [0.035, 7.869, 10.72], [4.43, 6.125, 6.696], [3.818, 11.088, 4.611], [9.404, 2.927, 2.274], [6.646, 6.539, 8.615], [0.389, 3.655, 8.479], [3.383, 0.439, 0.203], [0.556, 10.928, 10.715], [0.169, 7.968, 6.113], [4.444, 5.233, 0.274], [1.435, 10.52, 6.13], [5.244, 7.668, 4.329], [7.083, 8.767, 2.138], [9.47, 3.287, 10.601], [9.479, 7.486, 8.227], [2.285, 1.627, 2.941], [4.617, 8.625, 8.331], [1.528, 5.413, 6.163], [3.193, 7.961, 10.944], [0.256, 9.527, 3.704]]}}, "structure_relaxed_by_dft": {"cubic_cell_side_angstrom": 11.262, "positions_angstrom": {"O": [[5.849, 2.024, 1.688], [0.744, 4.941, 4.812], [7.452, 10.362, 6.524], [6.704, 6.223, 10.175], [3.732, 7.673, 3.64], [8.326, 6.017, 1.096], [6.408, 1.964, 9.796], [4.008, 4.137, 10.381], [11.04, 0.489, 0.551], [5.293, 0.053, 5.216], [10.547, 10.222, 2.619], [8.615, 8.281, 2.276], [5.932, 4.87, 0.839], [1.845, 3.422, 0.386], [11.147, 9.434, 10.595], [4.18, 6.657, 10.823], [0.74, 9.295, 6.876], [2.127, 10.72, 11.044], [9.404, 1.321, 2.49], [3.373, 1.603, 10.368], [3.441, 5.166, 1.526], [8.161, 6.517, 8.109], [10.241, 3.65, 3.445], [6.565, 8.869, 0.55], [10.903, 8.358, 4.609], [3.392, 8.577, 1.088], [7.427, 0.165, 0.055], [10.22, 7.287, 6.861], [6.082, 8.061, 8.582], [1.822, 3.255, 9.053], [6.24, 7.627, 3.035], [5.709, 8.79, 5.277], [8.953, 1.77, 10.171], [4.811, 10.921, 0.287], [10.583, 3.942, 9.685], [0.278, 0.436, 9.329], [2.41, 3.235, 2.967], [5.556, 3.862, 3.566], [3.844, 10.169, 3.184], [7.791, 3.438, 2.482], [4.963, 10.017, 7.516], [3.041, 1.142, 4.261], [6.704, 10.31, 2.392], [1.229, 0.57, 6.946], [0.733, 1.242, 2.835], [3.685, 8.846, 9.607], [1.62, 7.475, 10.664], [1.517, 8.882, 2.842], [0.867, 5.139, 2.182], [3.887, 7.519, 7.306], [0.716, 10.675, 4.668], [0.634, 4.859, 7.432], [3.046, 1.038, 1.642], [10.415, 7.189, 9.494], [8.082, 4.142, 10.571], [10.044, 6.202, 3.151], [9.839, 0.064, 7.289], [10.922, 2.431, 7.683], [8.954, 9.056, 8.315], [5.176, 6.291, 5.262], [2.999, 10.213, 5.699], [9.936, 3.305, 0.882], [5.586, 5.608, 7.753], [7.773, 0.023, 8.923], [10.633, 7.318, 0.833], [3.111, 5.125, 6.444], [1.434, 7.008, 6.066]], "P": [[7.528, 1.075, 10.034], [6.264, 3.134, 2.535]], "Si": [[7.316, 5.321, 0.063], [5.886, 10.131, 6.169], [2.774, 3.092, 10.339], [8.521, 10.491, 7.733], [6.283, 10.506, 0.787], [3.118, 8.806, 2.661], [10.751, 0.491, 2.13], [11.158, 0.848, 7.824], [2.135, 4.252, 1.756], [9.43, 6.948, 1.845], [11.126, 5.015, 3.452], [0.027, 7.834, 10.711], [4.419, 6.091, 6.69], [3.837, 11.042, 4.561], [9.344, 2.921, 2.336], [6.621, 6.543, 8.61], [0.371, 3.651, 8.468], [3.386, 0.425, 0.203], [0.547, 10.892, 10.687], [0.171, 7.983, 6.102], [4.422, 5.221, 0.243], [1.467, 10.514, 6.084], [5.22, 7.586, 4.305], [7.059, 8.699, 2.135], [9.432, 3.287, 10.606], [9.428, 7.512, 8.24], [2.295, 1.638, 2.921], [4.596, 8.629, 8.275], [1.515, 5.407, 6.178], [3.183, 7.931, 10.87], [0.271, 9.5, 3.66]]}}, "run_times": ["melt and quench on the learned potential PET-MAD-S 1.6 (with VASP's single points, to correct its pressure), 6 runs (100 to 101 atoms): 3,804 to 4,743 s each on 4 vCPUs (AMD EPYC, Intel Xeon).", "r²SCAN+rVV10 relaxation in VASP, 6 runs (100 to 101 atoms): 264 to 509 s each on 16 vCPUs (AMD EPYC, Intel Xeon).", "r²SCAN response to a field in VASP, 4 runs (100 to 101 atoms): 1,006 to 1,829 s each on 16 vCPUs (AMD EPYC, Intel Xeon).", "r²SCAN response to a field in VASP (again, by damped steps, as the Born charges had missed their sum rule), 3 runs (100 to 101 atoms): 1,670 to 2,924 s each on 16 vCPUs (AMD EPYC).", "r²SCAN+rVV10 force constants in VASP, 4 runs (100 to 101 atoms): 435 to 717 s each on 16 vCPUs (AMD EPYC, Intel Xeon).", "r²SCAN+rVV10 elastic constants in VASP, 6 runs (100 to 101 atoms): 817 to 1,440 s each on 16 vCPUs (AMD EPYC).", "HSE06 levels in VASP, 4 runs (100 to 101 atoms): 117 to 159 s each on 16 vCPUs (AMD EPYC).", "r²SCAN optical spectrum in VASP, 4 runs (100 to 101 atoms): 419 to 1,061 s each on 16 vCPUs (AMD EPYC, Intel Xeon)."]}